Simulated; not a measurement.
{"formula": "TlCuThSe3", "space_group": "Cmcm", "property": "point defect", "of": {"defect": "interstitial Se"}, "method": {"name": "r²SCAN+rVV10 supercell at one k-point, searched from several starting structures in PBEsol, corrected for its size, and set against HSE06's band edges", "program": "VASP 6.6.1, with our DFT code for the band edges and the permittivity, and pydefect 0.10.1 for the correction"}, "notes": ["Charges from 0 to −2 were calculated, in a supercell of 48 atoms whose images lie 9.5 Å apart. There, at one mean-value k-point, away from Γ, VASP relaxed nine defect structures with PBEsol, and then, with r²SCAN+rVV10, the best at each charge that the defect held. A relaxation stops, often at its first step in the second functional, once it is predicted to gain under 4 meV more in the first or 8 meV in the second, and that gain is counted. One that runs out of steps may have up to 50 meV left. The size correction (after Kumagai and Oba) uses a static permittivity of 15 to 21 by axis.", "Each charge's spin was chosen at a k-point that splits degenerate levels, and in PBEsol unless another came close there, so a higher one may be the true one. Only its likeliest places were calculated, so a lower one may have been missed. Only the nearest neighbours are listed, so longer bonds may be left out.", "The remaining notes are on the crystal's structure and ground state.", "r²SCAN+rVV10 puts Cu's and Ag's filled d levels too high, so such a compound's gap is typically 0.6 to 1.1 eV too narrow, and can close."], "structure": {"cell": {"a": 4.173, "b": 14.232, "c": 10.887}, "sites": [["Tl", "4c", 0, 0.2518, 0.25], ["Cu", "4c", 0, 0.5343, 0.25], ["Th", "4a", 0, 0, 0], ["Se", "4c", 0, 0.9328, 0.25], ["Se", "8f", 0, 0.367, 0.5664]], "relaxed_in": "r²SCAN+rVV10", "starting_structure": "a measured one from the Crystallography Open Database"}, "values": {"host_band_gap_eV": 2.26, "stable_charges": [0, -2], "further_charges_may_be_stable": true, "transition_levels": [{"charges": "0/-2", "above_valence_band_eV": 1.86, "below_conduction_band_eV": 0.4}], "formation_energy_with_fermi_level_at_valence_band_top_eV": {"0": 1.03, "-1": 3.17, "-2": 4.76}, "formation_energy_with_fermi_level_in_mid_gap_eV": 1.03, "growth_for_these_energies": {"favours_the_defect": "most", "chemical_potentials_from_elements_at_0_K_eV": {"Se": -0.15}, "in_equilibrium_with": ["solid TlCu₂Se₂ from the Materials Project", "solid Tl₄ThSe₄ from Alexandria", "solid Th₂Se₅ from the Materials Project"]}, "opposite_growth": {"chemical_potentials_from_elements_at_0_K_eV": {"Se": -0.94}, "in_equilibrium_with": ["elemental Cu", "solid ThSe₂ from the Materials Project", "solid Tl₂ThSe₃ from Alexandria"], "adds_to_formation_energy_eV": 0.79}, "capture_of_a_carrier": {"charge_before": -2, "captures": "hole", "zero_phonon_line_eV": 1.58, "relaxation_energy_eV": 0.7, "mean_phonon_energy_meV": null, "huang_rhys_factor": null, "classical_barrier_to_nonradiative_capture_eV": null, "emission_peak_if_radiative_eV": 0.89, "emission_width_at_300_K_eV": 0.45}}, "ground_state": {"method": "r²SCAN+rVV10", "program": "our DFT code", "energy_above_hull_meV_per_atom": 0, "magnetic_order": "none"}, "notes_on_the_results": {"notes": ["Aligned by the mean electrostatic potential, HSE06's valence-band top lies 0.33 eV below r²SCAN+rVV10's, and its conduction-band bottom 0.05 eV above r²SCAN+rVV10's, whose gap is 1.88 eV with the supercell's settings. These values leave out spin–orbit coupling, which narrows the ground state's gap by 0.02 eV. Unless it is said below, a deep level stays put while those edges move, so its depth changes by that edge's shift.", "The level (0/−2) takes more than one electron at once (negative U), and there the charge −1 lies 0.28 eV higher.", "At a charge of −2, it has 1 Th at 2.79 Å, 4 Se at 2.89 to 3.23 Å and 3 Tl at 2.92 to 3.10 Å. At a charge of 0, it has 1 Cu at 2.40 Å, 1 Se at 2.41 Å, 2 Th at 3.01 Å and 1 Tl at 3.03 Å, and one Se atom has moved 1.2 Å away from it.", "From its element at 0 K, whatever else that would form, it costs 0.15 eV less.", "At a charge of −2 the defect can capture a hole from the valence-band top, which frees 1.58 eV. The atoms then rearrange, by 35.4 amu^½ Å in mass-weighted distance, and give 0.70 eV to phonons, so the emission peaks at 0.89 eV. Of that relaxation, 0.14 eV is the correction for the cell's size, mostly for the ions' polarisation beyond it. The motion and its forces are only those within the cell. An atom moves by 1.5 Å or more, so that distance is too long if a like site lies nearer. By the forces that set off that motion, the phonons' mean energy is 10 meV, and so the Huang–Rhys factor is 71. That makes the band 0.19 eV wide at half its height in the cold, and 0.45 eV at 300 K. The two states' parabolas cross 0.28 eV up, which is the classical barrier to capture without light. Any error in HSE06's gap passes into these energies. This capture is at the level (−1/−2), 1.58 eV above the valence-band top and 0.67 eV below the conduction-band bottom. That isn't among the levels above, since the state at a charge of −1 misses being stable by 0.28 eV where it comes nearest. In that state, with one unpaired electron and 56% of the atoms' spin on two Th and one Tl, it has 1 Cu at 2.40 Å, 1 Se at 2.43 Å, 2 Th at 2.98 Å and 1 Tl at 3.03 Å, and one Se atom has moved 1.3 Å away from it. One pair of parabolas doesn't describe so long a move, so the phonons' energy, the Huang–Rhys factor and the barrier can't be trusted. In our tests in GaN, this method's emission peaks were 0.15 to 0.9 eV too low.", "Much of the conduction-band bottom lies on Th, whose 5f levels r²SCAN+rVV10 misplaces, so the defect's levels are less sure than usual. No run was made at a positive charge, since the search stops where PBEsol shows no level of the defect's own for more holes, so such a state isn't ruled out. Not every starting structure settled in the search for a distortion that traps a hole at a charge of −2, so a lower state at a charge of −1 may have been missed."], "on_the_method": {"known_error": "This sort of defect wasn't checked systematically, but donors' levels deeper than 0.1 eV were 0.4 eV from measured ones on average, and anion vacancies' 0.6 eV; formation energies were 0.5 eV off for Schottky and Frenkel pairs, nearly all in halides, and a like calculation of neutral oxygen vacancies was 0.8 eV off."}}, "run_times": {"this_property": ["Our DFT code, r²SCAN single point, 2 runs (12 atoms): 15 s (48 k-points) and 26 s (144 k-points) on 4 vCPUs (AMD EPYC).", "Our DFT code, r²SCAN single point with band energies (12 atoms, 48 k-points, bands at 52 k-points): 11 s on 16 vCPUs (AMD EPYC).", "Our DFT code, r²SCAN single point with band energies (12 atoms, 48 k-points, bands at 16 k-points): 23 s on 4 vCPUs (AMD EPYC).", "Our DFT code, HSE06 single point with band energies (12 atoms, 48 k-points, bands at 2 k-points): 3.6 min on 16 vCPUs (Intel Xeon).", "Our DFT code, r²SCAN single point with band energies (12 atoms, 81 k-points, bands at 4 k-points): 17 s on 4 vCPUs (Intel Xeon).", "Our DFT code, r²SCAN DFPT Γ-point phonons, permittivity and Born charges with their ground state (12 atoms, 81 k-points, further k-points of its own for the field's response): 50 s on 16 vCPUs (AMD EPYC).", "pydefect, finite-size charge corrections, 19 runs: 1 to 7 s each on 4 vCPUs, summing to 51 s.", "Its runs, timed or not, include those on the perfect crystal, and any on an element, but not those behind its hull of competing phases."]}}